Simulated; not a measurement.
{"formula": "Rh4Al", "space_group": "I4/m", "property": "Bader charges", "method": {"name": "r²SCAN, with Bader's analysis of the density", "program": "our DFT code", "known_error": "In our tests on over 100 crystals, our DFT code's and VASP's mean charges of an element differed by 0.01 e in the median, and by about 0.3 e at most, in perchlorates, where our DFT code's match a calculation with all the electrons."}, "notes": ["A Bader charge is not an oxidation state: in a salt it's usually smaller, and in an alloy it also counts how the atoms share the space.", "Our own script averages the atoms' charges, and gives any maximum of the density on a bond between two like atoms of a non-metal or metalloid to those atoms.", "Electrons between the atoms, as in an electride, count as an atom's unless the density has a maximum there."], "values": {"mean_charges_e": {"Rh": -0.5, "Al": 1.99}, "mean_basin_volumes_Å3": {"Rh": 15.7, "Al": 5.6}}, "structure": {"cell": {"a": 5.982, "c": 3.825}, "sites": [["Rh", "8h", 0.1976, 0.3976, 0], ["Al", "2a", 0, 0, 0]], "relaxed_in": "r²SCAN", "starting_structure": "a calculated one from the Alexandria database"}, "ground_state": {"method": "r²SCAN", "program": "our DFT code", "energy_above_hull_meV_per_atom": 58, "magnetic_order": "none"}, "run_times": {"this_property": ["Our DFT code, r²SCAN single point with Bader charges (5 atoms, 1,296 k-points): 13 s on 4 vCPUs (AMD EPYC)."]}}